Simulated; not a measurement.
{"formula": "HgNi2F6", "space_group": "P-31m", "property": "band gap", "method": {"name": "HSE06, without phonons or spin–orbit coupling, but for the values that name the coupling", "program": "dft", "known_error": "In our tests on 44 magnetic insulators of 3d metals, HSE06 missed the measured gap, mostly an edge of absorption, by 0.7 eV on average, and was usually too wide."}, "notes": ["HSE06's band edges were sought on its k-mesh, at points where the ground state's bands lie at or near their edges, and where its own levels pointed to a narrower gap. So a place that symmetry doesn't fix is usually taken from those bands, and is only rough.", "Excitations within a partly filled d shell can absorb light far below this gap.", "That is with the moments along c, and is only an estimate, since a magnet's band edges may be other states in the two methods.", "Coordinates of k are in the reciprocal axes of the conventional cell.", "The remaining notes are on the crystal's structure and ground state.", "r²SCAN+U can choose the wrong magnetic order, or give one to a crystal that really has none."], "structure": {"cell": {"a": 5.237, "c": 4.895}, "sites": [["Hg", "1a", 0, 0, 0], ["Ni", "2d", "1/3", "2/3", 0.5], ["F", "6k", 0.3583, 0, 0.2782]], "relaxed_in": "r²SCAN+U (U = 2.4 eV on Ni)", "starting_structure": "a calculated one from the Alexandria database"}, "values": {"band_gap_eV": 3.68, "gap_type": "indirect", "valence_top_at": "near k = (0, 0, 0.3)", "conduction_bottom_at": "Γ", "least_direct_gap_eV": 3.78, "least_direct_gap_at": "near k = (0, 0, 0.04)", "band_gap_with_spin_orbit_eV": 3.64, "sizes_of_the_largest_moments_within_atomic_spheres_μB": {"Ni": 1.76}}, "ground_state": {"method": "r²SCAN+U", "program": "dft", "energy_above_hull_meV_per_atom": 22, "band_gap_eV": 2.54, "band_gap_with_spin_orbit_eV": 2.5, "magnetic_order": "antiferromagnetic"}, "notes_on_the_results": {"notes": ["The gap with spin–orbit coupling is HSE06's, less the 0.04 eV that the coupling takes from the gap in r²SCAN+U on this structure."]}, "run_times": {"this_property": ["HSE06 single point with band energies (9 atoms, 80 k-points, bands at 5 k-points, spin-polarised): 73 s on 16 vCPUs (Intel Xeon)."]}}